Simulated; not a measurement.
{"title": "I* + H* → HI(g), at the two atoms of one dimer (Ge–I and Sn–H) on otherwise Cl-covered Ge(001)-2×1", "sort": "recombinative desorption", "process": "epitaxy on Ge from the vapour, or its doping, pretreatment or contamination", "equation": "I* + H* → HI(g)", "surface": "Cl-covered Ge(001)-2×1: rows of dimers, eight to a cell. Each dangling bond bears Cl, except at the reacting site. The site is the two atoms of one dimer (Ge and Sn), of which the first bears I and the second H. In the equation, * marks a group on the surface.", "series": [{"series": "recombinative desorption, as the reaction changes (crystal: Ge; face: (001)-2×1; cover of the other sites: Cl; site: the two atoms of one dimer; site's atoms: Ge and Sn)", "what_changes": "the reaction", "here": "I* + H* → HI(g), at the two atoms of one dimer (Ge–I and Sn–H)"}, {"series": "recombinative desorption, as the site's atoms change (reaction: I* + H* → HI(g); crystal: Ge; face: (001)-2×1; cover of the other sites: Cl; site: the two atoms of one dimer)", "what_changes": "the site's atoms", "here": "at the two atoms of one dimer (Ge–I and Sn–H)"}, {"series": "recombinative desorption, as the cover of the other sites changes (reaction: I* + H* → HI(g); crystal: Ge; face: (001)-2×1; at the two atoms of one dimer (Ge–I and Sn–H))", "what_changes": "the cover of the other sites", "here": "Cl"}], "method": {"slab": "The slab has 7 atomic layers, and was built at the bulk's r²SCAN+rVV10 lattice constants. Its lowest two layers are held, as is the underside's ending of H. The top's reconstruction and cover were chosen, and weren't tested against others. For this record DFT relaxed all but the 64 held atoms of the slab's 160 (SnGe₁₁₁H₃₃ICl₁₄), in a periodic cell of 16.00 by 16.00 Å at 90° (2.56 nm²) that is 25 Å high.", "dft": "Plane-wave PAW DFT in our DFT code, with a cutoff of 510 eV (around which the plane waves fade out), the single k-point (0.25, 0.25), Gaussian smearing of 0.02 eV and a dipole correction. Each gas is one molecule in a box, at the same cutoff. Structures were converged on r²SCAN+rVV10's own forces, to 0.03 eV/Å unless a doubt says otherwise, by our optimiser, in which a learned potential only chooses the next point. Each energy is then a single point with a search for lower electronic states, magnetic ones included. The values in HSE06-D3(BJ), rev-vdW-DF2 and RPBE are such single points on r²SCAN+rVV10's structures, and not those methods' own minima or saddles. RPBE has no dispersion term, so can put a state that dispersion binds, as it does a large adsorbed molecule, far too high.", "search": "Paths were searched with the potential PET-MAD (PET-MAD-S 1.6, learned from r²SCAN without spin), with D3(BJ) added. From 3 choices of reacting atoms it relaxed 189 poses with the bonds half made, tried to climb from 3 of them to saddles, and drove the bonds from 20 other starts, and found 23 paths, repeats included. One of the lowest paths was then tried in DFT. Each saddle has a negative curvature in DFT, and was followed down on both sides. A lower path, or another reaction altogether, may exist.", "clusters": "A value “on a cluster” is the slab's in HSE06-D3(BJ), plus the named method's less HSE06-D3(BJ)'s on H13Ge8ISn, which is cut from each structure around the reacting atoms, with H on its 12 cut bonds. A gas is its own cluster. Those runs are our DFT code's, all-electron and scalar-relativistic, with the functionals in x2c-TZVPPall with added diffuse functions, and with no counterpoise correction. Whatever the cluster leaves out, such as most of a molecule's binding by dispersion, stays the hybrid's. As a test of the cut, the change from r²SCAN+rVV10 to HSE06-D3(BJ) in the barrier differs by 0.00 eV between cluster and slab, or 0% of that value.", "zero_point_terms": "They are harmonic, from the vibrations of 8 atoms at and around the reacting bonds, with all the others held. Each is for r²SCAN+rVV10's own states, and needn't suit a method whose value is between others.", "warnings": "The optimiser's points go through the program's interface for dynamics, which can warn of a trajectory's energy whenever the search jumps to an unrelated structure. A real change of electronic state at a given structure shows against its single point, and is then listed as a doubt."}, "known_errors": ["This sort of step missed our check against measurements. Against 6 measured barriers to the desorption of H₂ from Si, Ge and diamond, and of HCl and HBr from Ge, with zero-point terms added and the lowest of our mechanisms for each, r²SCAN+rVV10 was off by 0.33 eV on average (15% of their mean size), and too high in 4. On the same structures the error was 0.34 eV (15%) in HSE06-D3(BJ), 0.43 eV (19%) in rev-vdW-DF2, 0.49 eV (21%) in RPBE. Of 8 differences over 0.3 eV between those cases, r²SCAN+rVV10 had the right sign in 8, and was off by 0.63 eV (39%) on average. Most of the references rest on desorption peaks with an assumed prefactor, and are uncertain by about 15%. The largest misses, on diamond, are each for one mechanism. ", "In 94 random steps of this kind, a second search with two to four times the tries found a path more than 0.1 eV lower, or one with no barrier, in 6, where barriers averaged 1.0 eV. Six slower ones hadn't ended, and neither search can find a mechanism that wasn't among its routes.", "On our structures, mostly of non-metals, VASP's single points repeated 133 of r²SCAN+rVV10's barriers to 0.008 eV on average (1% of their mean size), and 159 reaction energies to 0.012 eV (1%). A finer k-mesh moved such values by under 0.01 eV on average (under 1%), and by 0.17 eV at most.", "Energies are electronic ones, extrapolated to no smearing, with no zero-point, thermal or entropy terms and no spin–orbit coupling. They hold for this slab and coverage, and the slab's size wasn't varied for this case."], "reacting_bonds": {"site_and_mechanism": "the two groups join and leave", "bonds_to_form": ["I159–H160"], "bonds_to_break": ["Sn12–H160"], "pairs_that_the_search_drew_together": ["Ge11–H160"], "bonds_free_to_break_or_stay": ["Ge11–I159"]}, "outcome": "One saddle was found on the path. The path's largest rise is from the surface before the step to the products apart.", "values": [{"quantity": "barrier", "definition": "The energy of the saddle less that of the surface before the step.", "eV": {"r²SCAN+rVV10": 1.17, "HSE06-D3(BJ)": 1.21, "rev-vdW-DF2": 0.85, "RPBE": 0.87, "ωB97M-V on a cluster": 1.5}, "agreement": "The slab's 3 methods with dispersion span 0.36 eV, or 31% of r²SCAN+rVV10's value.", "zero_point_term_to_add_eV": {"r²SCAN+rVV10": -0.06}}, {"quantity": "reverse barrier", "definition": "The energy of the saddle less that of the path's end.", "eV": {"r²SCAN+rVV10": 0.14, "HSE06-D3(BJ)": 0.2, "rev-vdW-DF2": 0.2, "RPBE": 0.18, "ωB97M-V on a cluster": 0.41}, "agreement": "The slab's 3 methods with dispersion span 0.06 eV, or 43% of r²SCAN+rVV10's value.", "zero_point_term_to_add_eV": {"r²SCAN+rVV10": -0.05}}, {"quantity": "largest rise", "definition": "Each method's own largest rise from one state to a later one, between the reactants and the products, among the states that it calculated. In r²SCAN+rVV10 it's from the surface before the step to the products apart.", "eV": {"r²SCAN+rVV10": 1.84, "HSE06-D3(BJ)": 1.91, "rev-vdW-DF2": 1.38, "RPBE": 0.88, "ωB97M-V on a cluster": 1.94}, "agreement": "The slab's 3 methods with dispersion span 0.53 eV, or 29% of r²SCAN+rVV10's value.", "zero_point_term_to_add_eV": {"r²SCAN+rVV10": -0.06}}, {"quantity": "reaction energy", "definition": "The energy of the products apart less that of the surface before the step. It's negative where the step releases energy. The surface after is the lowest of 3 relaxed forms.", "eV": {"r²SCAN+rVV10": 1.84, "HSE06-D3(BJ)": 1.91, "rev-vdW-DF2": 1.38, "RPBE": 0.88, "ωB97M-V on a cluster": 1.94}, "agreement": "The slab's 3 methods with dispersion agree on the sign, and span 0.53 eV, or 29% of r²SCAN+rVV10's value. RPBE, without dispersion, has the same sign as r²SCAN+rVV10.", "zero_point_term_to_add_eV": {"r²SCAN+rVV10": -0.06}}, {"quantity": "reaction energy before anything leaves", "definition": "The energy of the path's end less that of the surface before the step.", "eV": {"r²SCAN+rVV10": 1.03, "HSE06-D3(BJ)": 1.0, "rev-vdW-DF2": 0.66, "RPBE": 0.69, "ωB97M-V on a cluster": 1.09}, "agreement": "The slab's 3 methods with dispersion agree on the sign, and span 0.37 eV, or 36% of r²SCAN+rVV10's value. RPBE, without dispersion, has the same sign as r²SCAN+rVV10.", "zero_point_term_to_add_eV": {"r²SCAN+rVV10": -0.02}}, {"quantity": "desorption energy of what leaves", "definition": "The energy of the products apart less that of the path's end. It includes the surface's relaxation afterwards, and no barrier to it was searched for.", "eV": {"r²SCAN+rVV10": 0.81, "HSE06-D3(BJ)": 0.91, "rev-vdW-DF2": 0.72, "RPBE": 0.19, "ωB97M-V on a cluster": 0.85}, "agreement": "The slab's 3 methods with dispersion agree on the sign, and span 0.19 eV, or 23% of r²SCAN+rVV10's value. RPBE, without dispersion, has the same sign as r²SCAN+rVV10.", "zero_point_term_to_add_eV": {"r²SCAN+rVV10": -0.04}}], "rate_constants": {"about": "log₁₀ of rates in s⁻¹ over one saddle at one site, by harmonic transition-state theory. Each takes its method's energies, and r²SCAN+rVV10's quantum vibrations of the atoms that the zero-point terms cover, with those under 50 cm⁻¹ raised to that. The spread is that of the methods with dispersion. It isn't the whole error, since tunnelling, other paths, anharmonic motion and the other atoms' entropy are left out. None is given where a barrier is too low for the theory, or from a molecule that the method binds by under 3kT. They haven't been checked against measurements, and aren't rates of growth or etching.", "tables": [{"of": "From the surface before the step over the saddle. The products lie above this saddle, so the whole step can be far slower.", "rates": [{"celsius": 300, "log10_per_second": {"r²SCAN+rVV10": 3.0, "HSE06-D3(BJ)": 2.6, "rev-vdW-DF2": 5.7, "RPBE": 5.6, "ωB97M-V on a cluster": 0.0}, "spread_in_decades": 5.7}, {"celsius": 400, "log10_per_second": {"r²SCAN+rVV10": 4.4, "HSE06-D3(BJ)": 4.1, "rev-vdW-DF2": 6.8, "RPBE": 6.7, "ωB97M-V on a cluster": 1.9}, "spread_in_decades": 4.9}, {"celsius": 500, "log10_per_second": {"r²SCAN+rVV10": 5.5, "HSE06-D3(BJ)": 5.3, "rev-vdW-DF2": 7.6, "RPBE": 7.5, "ωB97M-V on a cluster": 3.3}, "spread_in_decades": 4.3}]}, {"of": "Backwards from the path's end over the saddle. The molecule can desorb instead, so this doesn't rank gases by how readily they react.", "rates": [{"celsius": 300, "log10_per_second": {"r²SCAN+rVV10": 10.9, "HSE06-D3(BJ)": 10.4, "rev-vdW-DF2": 10.4, "RPBE": null, "ωB97M-V on a cluster": 8.5}, "spread_in_decades": 2.4}, {"celsius": 400, "log10_per_second": {"r²SCAN+rVV10": 11.0, "HSE06-D3(BJ)": 10.6, "rev-vdW-DF2": 10.6, "RPBE": null, "ωB97M-V on a cluster": 9.0}, "spread_in_decades": 2.0}, {"celsius": 500, "log10_per_second": {"r²SCAN+rVV10": 11.1, "HSE06-D3(BJ)": 10.7, "rev-vdW-DF2": 10.7, "RPBE": null, "ωB97M-V on a cluster": 9.3}, "spread_in_decades": 1.8}]}]}, "states": {"about": "All of these are r²SCAN+rVV10's, unless a key names another method. An atom's number is its place in the cell, and a bonded neighbour is any atom within about 1.3 times the sum of the covalent radii, which at a saddle can be a mere contact. Energies count from the surface before the step, with any arriving gas far away. An imaginary wavenumber is from DFT's curvature along a direction that the optimiser's model gave, so its size is a lower limit. Stiff vibrations are the harmonic ones above 1300 cm⁻¹, of the atoms around the reacting bonds alone. Bader's charges are left out where their basins were doubtful, and on a slab with covalent bonds between like atoms, where their signs can mislead. Löwdin's are on another scale, and are too positive by the electrons that their orbitals miss, as their mean shows. A slab's gap and edges are those of the whole thin slab at its k-points, surface states and underside included, so they aren't the material's own. Those points omit Γ, so they can overstate even the slab's gap, and serve only to compare states. Where a molecule has no bound empty level, its LUMO is a state of its box. The dipole is the whole cell's, and is positive where its positive end is on top.", "in_order": [{"state": "the surface before the step", "is": "a minimum", "energy_eV": 0.0, "lengths_Å": {"I159–H160": 4.4, "Sn12–H160": 1.71, "Ge11–H160": 3.72, "Ge11–I159": 2.52}, "stiff_vibrations_per_cm": [1915], "bonded_neighbours_Å": {"Ge11": "Ge23 2.45, Ge27 2.45, I159 2.52, Sn12 2.68", "Sn12": "H160 1.71, Ge28 2.61, Ge24 2.61, Ge11 2.68", "I159": "Ge11 2.52", "H160": "Sn12 1.71"}, "loewdin_charges_e": {"Ge11": 0.08, "Sn12": 0.39, "I159": -0.03, "H160": -0.02, "mean of all atoms": 0.03}, "gap_eV": {"r²SCAN+rVV10": 1.75, "HSE06-D3(BJ)": 2.15}, "band_edges_from_the_vacuum_eV": {"r²SCAN+rVV10": {"highest_filled": -6.47, "lowest_empty": -4.72}, "HSE06-D3(BJ)": {"highest_filled": -6.72, "lowest_empty": -4.57}}, "dipole_e_Å": -1.86}, {"state": "the path's start", "is": "a minimum", "energy_eV": 0.0, "lengths_Å": {"I159–H160": 4.42, "Sn12–H160": 1.7, "Ge11–H160": 3.73, "Ge11–I159": 2.52}}, {"state": "the saddle", "is": "a saddle", "energy_eV": 1.17, "lengths_Å": {"I159–H160": 1.76, "Sn12–H160": 2.3, "Ge11–H160": 2.77, "Ge11–I159": 2.76}, "angles_deg": {"Sn12–H160–I159": 136, "Ge11–I159–H160": 71}, "imaginary_wavenumber_per_cm": 96, "bonded_neighbours_Å": {"Ge11": "Ge23 2.44, Ge27 2.44, Sn12 2.74, I159 2.76", "Sn12": "Ge28 2.69, Ge24 2.69, Ge11 2.74", "I159": "H160 1.76, Ge11 2.76", "H160": "I159 1.76"}, "loewdin_charges_e": {"Ge11": 0.06, "Sn12": 0.17, "I159": 0.25, "H160": 0.06, "mean of all atoms": 0.03}, "gap_eV": {"r²SCAN+rVV10": 1.65, "HSE06-D3(BJ)": 2.05}, "dipole_e_Å": -1.6}, {"state": "the path's end", "is": "a minimum", "energy_eV": 1.03, "lengths_Å": {"I159–H160": 1.63, "Sn12–H160": 3.53, "Ge11–H160": 3.2, "Ge11–I159": 2.86}, "stiff_vibrations_per_cm": [2221], "bonded_neighbours_Å": {"Ge11": "Ge23 2.45, Ge27 2.45, Sn12 2.81, I159 2.86", "Sn12": "Ge28 2.72, Ge24 2.72, Ge11 2.81", "I159": "H160 1.63, Ge11 2.86", "H160": "I159 1.63"}, "loewdin_charges_e": {"Ge11": 0.06, "Sn12": 0.18, "I159": 0.35, "H160": 0.12, "mean of all atoms": 0.03}, "gap_eV": {"r²SCAN+rVV10": 1.58, "HSE06-D3(BJ)": 1.99}, "dipole_e_Å": -1.44}, {"state": "the surface after the step", "is": "a minimum", "bonded_neighbours_Å": {"Ge11": "Ge23 2.43, Ge27 2.43, Sn12 2.77", "Sn12": "Ge28 2.73, Ge24 2.73, Ge11 2.77"}, "loewdin_charges_e": {"Ge11": 0.2, "Sn12": 0.23, "mean of all atoms": 0.03}, "gap_eV": {"r²SCAN+rVV10": 1.05, "HSE06-D3(BJ)": 1.46}, "band_edges_from_the_vacuum_eV": {"r²SCAN+rVV10": {"highest_filled": -6.41, "lowest_empty": -5.36}, "HSE06-D3(BJ)": {"highest_filled": -6.65, "lowest_empty": -5.19}}, "dipole_e_Å": -1.84}, {"state": "the leaving gas", "is": "a molecule of HI", "lengths_Å": {"I159–H160": 1.61}, "stiff_vibrations_per_cm": [2321], "bonded_neighbours_Å": {"I159": "H160 1.61", "H160": "I159 1.61"}, "loewdin_charges_e": {"I159": -0.04, "H160": 0.11, "mean of all atoms": 0.04}, "homo_lumo_gap_eV": {"r²SCAN+rVV10": 5.62, "HSE06-D3(BJ)": 6.19}}]}, "structures": {"about": "Positions in Å of the reacting groups and the atoms that hold them, with the vacuum along +z. The slab is periodic in its plane, so two bonded atoms may be printed a cell apart. The minima and saddles are r²SCAN+rVV10's.", "the path's start": "Ge11 8.66 8.00 15.42; Sn12 11.34 8.00 15.61; Ge23 8.09 6.02 14.09; Ge24 11.93 5.97 14.08; Ge27 8.09 9.98 14.10; Ge28 11.93 10.03 14.08; I159 7.55 8.00 17.68; H160 11.94 8.00 17.20", "the saddle": "Ge11 8.83 8.00 15.22; Sn12 11.46 8.00 15.97; Ge23 8.06 5.99 14.08; Ge24 11.93 6.08 14.14; Ge27 8.06 10.01 14.08; Ge28 11.93 9.92 14.14; I159 8.23 8.00 17.92; H160 9.99 8.00 17.73", "the path's end": "Ge11 8.89 8.00 15.27; Sn12 11.57 8.00 16.10; Ge23 8.08 6.01 14.08; Ge24 11.91 6.13 14.15; Ge27 8.08 9.99 14.08; Ge28 11.91 9.87 14.15; I159 7.48 8.00 17.76; H160 8.95 7.98 18.46"}, "run_times": ["relaxations with the learned potential PET-MAD and D3(BJ) (160 atoms): 39 s on 8 vCPUs (AMD EPYC).", "search for the step's paths with the learned potential PET-MAD and D3(BJ) (160 atoms): 2,249 s on 16 vCPUs (AMD EPYC).", "r²SCAN+rVV10 relaxation in our DFT code, with the learned potential PET-MAD choosing the steps, 4 runs (158 to 160 atoms): 134 to 604 s each on 16 vCPUs (AMD EPYC, Intel Xeon).", "r²SCAN+rVV10 single point in our DFT code, with a search for lower electronic states, 8 runs (158 to 160 atoms): 245 to 923 s each on 16 vCPUs (AMD EPYC, Intel Xeon, Intel Xeon 6975P-C).", "r²SCAN+rVV10 search for saddles and their ends in our DFT code, with the learned potential PET-MAD choosing the steps (160 atoms): 908 s on 16 vCPUs (AMD EPYC).", "r²SCAN+rVV10 relaxation of a molecule in our DFT code, with the learned potential PET-MAD choosing the steps (2 atoms): 28 s on 8 vCPUs (Intel Xeon).", "r²SCAN+rVV10 single point of a molecule in our DFT code, with a search for lower electronic states (2 atoms): 57 s on 8 vCPUs (Intel Xeon).", "rev-vdW-DF2 single point of a molecule in our DFT code, with a search for lower electronic states (2 atoms): 42 s on 8 vCPUs (Intel Xeon).", "RPBE single point of a molecule in our DFT code, with a search for lower electronic states (2 atoms): 14 s on 8 vCPUs (Intel Xeon).", "HSE06-D3(BJ) single point of a molecule in our DFT code, with a search for lower electronic states (2 atoms): 19 s on 8 vCPUs (AMD EPYC 9755).", "rev-vdW-DF2 single point in our DFT code, with a search for lower electronic states (160 atoms): 271 s on 16 vCPUs (Intel Xeon).", "RPBE single point in our DFT code, with a search for lower electronic states (160 atoms): 241 s on 16 vCPUs (Intel Xeon).", "HSE06-D3(BJ) single point in our DFT code, with a search for lower electronic states (160 atoms): 48 s on one H100.", "rev-vdW-DF2 single points on 3 structures in our DFT code, with a search for lower electronic states (160 atoms): 681 s on 16 vCPUs (Intel Xeon).", "RPBE single points on 3 structures in our DFT code, with a search for lower electronic states (160 atoms): 1,201 s on 16 vCPUs (Intel Xeon).", "HSE06-D3(BJ) single points on 3 structures in our DFT code, with a search for lower electronic states (160 atoms): 122 s on one H100.", "r²SCAN+rVV10 force constants by finite differences in our DFT code, 4 runs (158 to 160 atoms): 1,518 to 2,906 s each on 16 vCPUs (Intel Xeon).", "r²SCAN+rVV10 force constants by finite differences in our DFT code (2 atoms): 80 s on 8 vCPUs (Intel Xeon).", "single points of a molecule or a capped cluster in HSE06-D3(BJ), ωB97M-V, r²SCAN+rVV10, in a triple-zeta basis, in our DFT code, 3 runs (23 atoms): 37 to 41 s each on 16 vCPUs (Intel Xeon, Intel Xeon 6975P-C).", "single points of a molecule or a capped cluster in HSE06-D3(BJ), ωB97M-V, r²SCAN+rVV10, in a triple-zeta basis, in our DFT code, 2 runs (2 to 21 atoms): 11 to 106 s each on 8 vCPUs (Intel Xeon)."]}